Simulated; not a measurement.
{"formula": "WOF4", "space_group": "I4", "property": "phonon spectrum", "method": {"name": "harmonic phonons by finite displacements in r²SCAN+rVV10", "program": "The DFT code for the forces and phonopy 4.13 for the dynamical matrices, with our own scripts for the force constants, their interpolation and the sums", "known_error": "In our tests of r²SCAN on insulators without moments, the highest optical frequency at Γ, without any longitudinal shift, was typically 1.3% from the measured one (91 crystals) and the entropy at 298 K 1.2% (62), with nine in ten within about 6 and 4%, but one soft polar mode was 30% too low. Those tests had phonopy's usual interpolation, and not this one, which hasn't been tested against measurement. It's least sure for the softest sound waves, which it can make too stiff or too soft, and so for the displacements, above all in layers, chains or molecules."}, "notes": ["The force constants are from frozen waves at 9 distinct wavevectors, on a superlattice that is at least 14 Å across.", "The LO–TO splitting is from Born charges and ε∞ found by perturbation theory with r²SCAN.", "The optical frequencies at Γ are without the shift of the longitudinal modes.", "The sums over the modes are given whether or not the crystal survives to each temperature, and leave out anharmonicity and thermal expansion.", "An instability between the calculated wavevectors could be missed, as could a weak one to a uniform strain.", "The Debye temperature is that of a Debye spectrum with the same mean frequency, and can lie far from the usual one, which rests on the sound waves.", "Wavevectors q are in the reciprocal axes of the conventional cell. After ≡ comes the shortest equivalent one.", "The values leave out spin–orbit coupling.", "The remaining notes are on the crystal's structure and ground state.", "In a wide-gap oxide of Ti, V, Nb, Ta, Mo or W, the gap in r²SCAN+rVV10 is typically 0 to 15% below the measured edge of absorption, by our tests.", "With spin–orbit coupling a gap in r²SCAN+rVV10 is usually too narrow, so it needn't be nearer the real one than the gap without."], "values": {"has_imaginary_modes": false, "highest_frequency_cm-1": 1072, "optical_frequencies_at_gamma_cm-1": [115, 189, 189, 191, 232, 232, 243, 328, 328, 333, 650, 663, 663, 727, 895], "highest_longitudinal_frequency_at_gamma_cm-1": 1031, "frequencies_at_zone_boundary_cm-1": {"q = (1/2, 1/2, 0)": [33, 46, 62, 90, 188, 188, 201, 223, 239, 256, 327, 328, 341, 655, 658, 730, 735, 896], "q = (0, 0, 1) ≡ (1, 0, 0)": [63, 66, 66, 76, 187, 195, 195, 228, 228, 269, 317, 339, 339, 670, 691, 691, 732, 898], "q = (1/2, 0, 1/2)": [76, 79, 89, 99, 102, 168, 182, 217, 229, 261, 321, 369, 370, 654, 671, 685, 723, 1066]}, "dispersion_cm-1": {"(ζ, 0, 0)": {"ζ = 0": [0, 0, 0, 115, 189, 191, 203, 232, 236, 243, 328, 333, 343, 650, 663, 727, 743, 895], "ζ = 1/4*": [22, 24, 28, 108, 189, 193, 202, 230, 233, 251, 324, 336, 343, 650, 668, 727, 739, 895], "ζ = 1/2": [41, 44, 50, 94, 186, 198, 199, 228, 230, 260, 319, 338, 341, 652, 678, 723, 732, 897], "ζ = 3/4*": [56, 59, 61, 83, 186, 196, 197, 228, 229, 266, 317, 339, 339, 660, 687, 706, 732, 899], "ζ = 1": [63, 66, 66, 76, 187, 195, 195, 228, 228, 269, 317, 339, 339, 670, 691, 691, 732, 898]}, "(ζ, ζ, 0)": {"ζ = 0": [0, 0, 0, 115, 189, 191, 203, 232, 236, 243, 328, 333, 343, 650, 663, 727, 743, 895], "ζ = 1/8*": [13, 18, 21, 111, 190, 191, 202, 230, 234, 248, 328, 332, 343, 650, 663, 728, 742, 895], "ζ = 1/4*": [24, 33, 41, 102, 188, 193, 200, 226, 236, 253, 328, 330, 343, 651, 663, 728, 741, 896], "ζ = 3/8*": [31, 43, 56, 94, 187, 191, 201, 223, 238, 256, 327, 328, 342, 654, 660, 729, 737, 896], "ζ = 1/2": [33, 46, 62, 90, 188, 188, 201, 223, 239, 256, 327, 328, 341, 655, 658, 730, 735, 896]}, "(0, 0, ζ)": {"ζ = 0": [0, 0, 0, 115, 189, 189, 191, 232, 232, 280, 328, 328, 333, 650, 663, 663, 737, 1031], "ζ = 1/4*": [38, 39, 109, 119, 153, 158, 189, 219, 222, 273, 331, 352, 352, 651, 666, 667, 732, 1064], "ζ = 1/2": [76, 79, 93, 96, 102, 168, 186, 220, 222, 260, 325, 369, 369, 658, 672, 672, 724, 1068], "ζ = 3/4*": [63, 65, 82, 118, 150, 155, 186, 225, 229, 259, 319, 356, 356, 666, 684, 684, 721, 1008], "ζ = 1": [63, 66, 66, 76, 187, 195, 195, 228, 228, 269, 317, 339, 339, 670, 691, 691, 732, 898]}}, "density_of_states": {"bin_width_cm-1": 100, "percent_of_modes": [19, 20, 17, 17, 0, 0, 14, 8, 0, 2, 3]}, "mean_frequency_cm-1": 350, "mean_frequency_by_element_cm-1": {"W": 197, "O": 511, "F": 348}, "debye_temperature_of_the_mean_frequency_K": 672, "widest_gap_cm-1": 278, "branch_groups": [{"branches": 7, "range_cm-1": [0, 203], "kinetic_energy_percent": {"F": 63, "W": 30}}, {"branches": 3, "range_cm-1": [216, 280], "kinetic_energy_percent": {"F": 84, "W": 14}}, {"branches": 3, "range_cm-1": [317, 370], "kinetic_energy_percent": {"O": 50, "F": 47}}, {"branches": 4, "range_cm-1": [648, 743], "kinetic_energy_percent": {"F": 91}}, {"branches": 1, "range_cm-1": [895, 1072], "kinetic_energy_percent": {"O": 92}}], "zero_point_energy_meV_per_atom": 65.1, "vibrational_free_energy_meV_per_atom": {"50 K": 65, "100 K": 62, "200 K": 49, "298 K": 27, "600 K": -73, "1000 K": -262}, "vibrational_entropy_J_per_K_mol_atoms": {"50 K": 3.0, "100 K": 8.1, "200 K": 17.1, "298 K": 24.1, "600 K": 38.9, "1000 K": 51.0}, "isochoric_heat_capacity_J_per_K_mol_atoms": {"50 K": 4.9, "100 K": 10.1, "200 K": 15.9, "298 K": 19.1, "600 K": 22.9, "1000 K": 24.1}, "isochoric_specific_heat_at_298_K_J_per_g_K": 0.416, "mean_on_site_force_constant_N_per_m": {"W": 992, "O": 356, "F": 199}, "rms_displacement_along_one_axis_at_298_K_Å": {"W": 0.099, "O": 0.127, "F": 0.139}, "rms_displacement_along_one_axis_at_0_K_Å": {"W": 0.034, "O": 0.062, "F": 0.067}, "rms_displacement_by_axis_at_298_K_Å": {"W": {"c": 0.073, "perpendicular to c": 0.11}, "O": {"c": 0.077, "perpendicular to c": 0.145}, "F": {"c": 0.134, "perpendicular to c": 0.142}}}, "measured": ["Measured on WOF4 (C2/m): heat capacity 133.6 J/(mol K), or 22.27 J/(K·mol of atoms) (298.15 K).", "Measured on WOF4 (C2/m): heat capacity 31.93 cal/(mol K) (298 K).", "Measured on WOF4 (C2/m): standard entropy 29.3 J/(K·mol of atoms) (298 K).", "Measured on WOF4 (C2/m): standard entropy 176 J/(mol K) (298 K).", "Measured on WOF4 (C2/m): standard entropy 42 cal/(mol K) (298 K)."], "structure": {"cell": {"a": 6.317, "c": 3.955}, "sites": [["W", "2a", 0, 0, 0], ["O", "2a", 0, 0, 0.4346], ["F", "8c", 0.0857, 0.2746, 0.9186]], "relaxed_in": "r²SCAN+rVV10", "starting_structure": "a calculated one from the Materials Project"}, "ground_state": {"method": "r²SCAN+rVV10", "program": "dft", "energy_above_hull_meV_per_atom": 0, "magnetic_order": "none"}, "notes_on_the_results": {"notes": ["For the interpolation, each force constant, apart from the dipoles' part, which is summed by Ewald's method, is shared among its pair's periodic images, with weights that fall as the seventh power of their distance, and the shares are then adjusted to meet Born and Huang's conditions of rotational invariance and zero stress. That leaves the modes at the superlattice's own wavevectors as they were calculated.", "The zone's boundary is listed only where a wave doubles the cell. The softest mode there has 70% of its kinetic energy on W and 24% on F, and moves the atoms mostly perpendicular to c.", "The dispersion's lines are in the reciprocal axes of the conventional cell, and run from Γ up to the wave that doubles the primitive cell. A point with * is interpolated, which is least sure for the lowest branches, and can make a real mode imaginary, or an imaginary one real. At ζ = 0 the longitudinal modes have their shift for that direction."]}, "run_times": {"this_property": ["r²SCAN+rVV10 single point, 44 runs: from 7 s (6 atoms, 128 k-points) to 17 s (12 atoms, 64 k-points) on 4 vCPUs (AMD EPYC), summing to 8.9 min.", "r²SCAN+rVV10 single point, 55 runs: from 4 s (24 atoms, 32 k-points) to 24 s (48 atoms, 16 k-points) on 16 vCPUs (AMD EPYC), summing to 13 min.", "r²SCAN DFPT permittivity and Born charges with their ground state (6 atoms, 108 k-points, further k-points of its own for the field's response): 20 s on 4 vCPUs (AMD EPYC).", "phonopy, phonon spectrum and thermal properties from given force constants (6 atoms): 4 s on 4 vCPUs (AMD EPYC).", "phonopy, phonon spectrum and thermal properties from given force constants (6 atoms): 22 s on 1 vCPU (Intel Xeon).", "phonopy, phonon density of states from given force constants (6 atoms): 10 s on 1 vCPU (Intel Xeon).", "phonopy, phonon dispersion from given force constants (6 atoms): 1 s on 1 vCPU (Intel Xeon).", "Together these used 4.0 vCPU-hours."]}}